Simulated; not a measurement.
{"defect": "interstitial Si", "place": "1.6 Å into the Si from interface 1, Si(001) under Si₄O₅N₂", "stack": "Si₄O₅N₂ on Si(001)", "series": ["interstitial Si in a stack of Si₄O₅N₂ on Si(001), by its depth at interface 1, Si(001) under Si₄O₅N₂"], "model": "The clean cell has 236 atoms and is 11.5 × 11.5 Å in the plane. It repeats 18 Å of Si and 11 Å of amorphous Si₄O₅N₂, with no vacuum. In the plane the Si has r²SCAN's lattice constant (a = 5.444 Å). The film is one small, fully bonded network of about 2.4 g/cm³, which stands in for the glass. The channel's atoms with one, two and three bonds to O or N number 4, 4 and 1 at interface 1, and 4, 5 and 3 at interface 2. The cell is one of 48 networks that were annealed by switching bonds under a model of springs, with six H atoms on chosen sorts of site. The learned potential PET-MAD relaxed the lowest, and r²SCAN chose among eight for a low energy, a clean gap, a small field in the channel and a usual density. The cell was aged until 47 anneals and pushes with PET-MAD proposed nothing that r²SCAN put 0.01 eV lower. r²SCAN then relaxed its atoms and its period. A real interface has many local structures, and this is only one.", "method": "Plane-wave PAW DFT in our DFT code, with waves that fade out about a cutoff of 510 eV and end at 561, the one k-point (¼, ¼, ¼) and 0.01 eV of Gaussian smearing. The meta-GGA r²SCAN and the screened hybrid HSE06 each relaxed all the atoms, at a fixed lattice. The learned potential PET-MAD, which knows no charge, relaxed 64 starts near this site and proposed 29 forms. Rough neutral single points, and then the relaxed states' orbitals, suggested which charges could be stable with the Fermi level between about -0.2 and 1.4 eV on HSE06's scale below. No charge past ±4 was tried, nor past ±2 in a cell that differs from the clean one only by an O atom or an added H. r²SCAN relaxed the likeliest forms, and some that were built by rule, with the charge +4, +3, +2, +1, 0, −1 or −2. In each charge that it held, it also relaxed any new form among the lowest two that another learned potential found from those forms and 32 or more distortions. That search had two rounds, whose starts and forms are counted together, repeats included. The second had more and other distortions, and handed up to twice as many forms to r²SCAN. HSE06 relaxed the lowest of them and further starts, with the charge +2, +1, 0, −1 or −2. Each charge's lowest state was then solved again, in every functional, with a free spin and a search for lower electronic states. A charge counts only if it stays at the defect. Its periodic images are removed by this study's own solution of Komsa and Pasquarello's model, with a Gaussian charge and a fitted dipole between layers of calculated permittivity, lined up at the far atoms. As a check, HSE06 relaxed each state again in a cell of twice the area, without that search. A layer's band edges are calculated apart, in the same functional on a k-mesh, and lined up by the potential at its inner atoms. They are the bulk material's, and lack a thin layer's confinement, though a monolayer's are those of the lone sheet. A crystal's have r²SCAN's shift from spin–orbit coupling, which nothing else has, and a glass's lie in the tails of its bands. No energy has vibrations or temperature.", "known_errors": "Against 10 measured levels of dangling bonds at Si and SiC under SiO₂, HSE06 was 0.58 eV off on average (28% of the gap). That failed our check, as it did no better between like cases than predicting no change. On Si its +1/0 levels were on average 0.31 eV too low (28%), and its 0/−1 levels 0.13 eV too high (12%). On SiC those of a C adatom over a second-layer C, which may not be the measured centre, were 2.01 eV too high (62%). Against 46 measured levels of main-group defects in bulk crystals, placed in the middle of such stacks' channels, HSE06 gave a value for 43, and was 0.13 eV off on average (7% of the gap). That missed our marks, but beat predicting no change between like cases. Against 24 measured levels of transition metals placed likewise, HSE06 was 0.18 eV off on average (13% of the gap). That passed our check. Against 9 measured levels in insulators, which are less surely assigned, HSE06 gave a value for 7, and was 0.54 eV off on average (8% of the insulator's calculated gap), mostly too low. That missed our marks, but beat predicting no change between like cases. Against 36 measured valence offsets at insulators, HSE06 was 0.73 eV off on average (36% of their size), mostly too low. That missed our marks, but beat predicting no change between like cases. HSE06's isotropic hyperfine couplings were a median of 22% from 9 measured ones. That missed our marks, but beat predicting no change between like cases. A 4×4 k-mesh moved r²SCAN's formation energies of seven defects by up to 0.03 eV (about 1%) in a stack on Si that is 12 Å wide, and a Si vacancy's by 0.18 eV (about 5%) in one of 11 Å. The search for forms had one round unless the method says two, and it can miss a lower one, above all in a glass. After one round, a harder search put some charge over 0.1 eV lower in r²SCAN in 18 of 70 random defects, by 0.55 eV on average (19% of those formation energies) and up to 1.3. After two, a third round did so in 8 of 50 others, by 0.47 eV on average (23% of those formation energies) and up to 1.0. A state with fewer than two unpaired electrons had our DFT code's light search for lower electronic states, and its standard one lowered none of 180 such states. In 139 defects, VASP's r²SCAN levels on the same structures differed by 0.02 eV on average (0.8% of the first layer's HSE06 gap).", "notes": ["In HSE06's charge +1, 0 and −1 the added atom has displaced one of the stack's own, which leaves Si94 as the interstitial. ", "In HSE06's charge +2 the added atom has pushed one of the stack's own over 2 Å away. The place given is the added atom's, and the trap may lie several Å from it.", "In charge +2 it lies 3.5 Å into the Si from interface 1, Si(001) under Si₄O₅N₂.", "At a level outside the gap of Si, one of the two charges would in time give its carrier to those bands. It stays at the defect here, since this thin cell's gap is wider or its own atoms hold it."], "conventions": "Edges, levels and orbitals count from each functional's own valence edge of Si, where that layer comes nearest to the defect. A formation energy has the Fermi level there, and exchanges atoms with Si. A solid element has its r²SCAN structure, a dense k-mesh, and no spin unless it's Cr, Mn, Fe, Co or Ni. Atoms keep their numbers in the clean stack. The near atoms' places count from the defect's centre, with z across the layers. Each is at its periodic image nearest that, so a bond may cross the cell's edge. An IAO charge is an atom's charge in our DFT code's intrinsic atomic orbitals. A distortion includes any shift of whole layers against each other, which so small a cell can exaggerate.", "band_edges_eV": {"HSE06": {"Si": {"valence": 0.0, "conduction": 1.13}, "amorphous Si₄O₅N₂": {"valence": -2.5, "conduction": 3.5}}, "HISS": {"Si": {"valence": 0.0, "conduction": 1.41}, "amorphous Si₄O₅N₂": {"valence": -2.83, "conduction": 4.03}}, "TASK": {"Si": {"valence": 0.0, "conduction": 1.0}, "amorphous Si₄O₅N₂": {"valence": -2.39, "conduction": 4.24}}, "r²SCAN": {"Si": {"valence": 0.0, "conduction": 0.76}, "amorphous Si₄O₅N₂": {"valence": -2.11, "conduction": 2.93}}, "G₀W₀ from HSE06, in the bulk crystal, on HSE06's scale, with no like correction to the defect's levels": {"known_error": "G₀W₀'s edges aren't shown to be better than the hybrids'. It has no vertex terms or vibrations, its gap of Si is 1.41 eV, or 26% over the 1.12 measured at room temperature, and a start from r²SCAN made seven crystals' gaps 6 to 15% narrower.", "Si": {"valence": -0.55, "conduction": 0.86}}}, "lowest held charges as the Fermi level rises through the gap of Si": {"HSE06": ["+2", "+1", "0"], "HISS": ["+2", "+1", "0"], "TASK": ["+1", "0"], "r²SCAN": ["+1", "0"]}, "charge_transition_levels": [{"charges": "+2/+1", "eV": {"HSE06": 0.05, "HISS": 0.09, "TASK": -0.2, "r²SCAN": -0.18}, "against Si": {"in the gap": ["HSE06", "HISS"], "under the valence edge": ["TASK", "r²SCAN"]}, "in_HSE06": {"both_charges_can_be_the_lowest": true, "mass_weighted_distortion_angstrom_root_u": 4.7, "note": "The two charges differ in their bonds, so the distortion and any relaxation energy include that rebonding, which may have a barrier.", "from the edges of Si, eV": {"over_valence": 0.05, "under_conduction": 1.08}, "from the edges of amorphous Si₄O₅N₂, eV": {"over_valence": 2.55, "under_conduction": 3.45}, "at the fixed atoms of charge +2": {"vertical_level_eV": 0.48, "relaxation_energy_eV": 0.43}, "eV in a cell of twice the area": 0.02}}, {"charges": "+1/0", "eV": {"HSE06": 0.35, "HISS": 0.52, "TASK": 0.04, "r²SCAN": 0.12}, "against Si": {"in the gap": ["HSE06", "HISS", "TASK", "r²SCAN"]}, "in_HSE06": {"both_charges_can_be_the_lowest": true, "mass_weighted_distortion_angstrom_root_u": 2.3, "from the edges of Si, eV": {"over_valence": 0.35, "under_conduction": 0.78}, "from the edges of amorphous Si₄O₅N₂, eV": {"over_valence": 2.85, "under_conduction": 3.15}, "at the fixed atoms of charge +1": {"vertical_level_eV": 0.57, "relaxation_energy_eV": 0.22}, "at the fixed atoms of charge 0": {"vertical_level_eV": 0.11, "relaxation_energy_eV": 0.24}, "eV in a cell of twice the area": 0.35}}, {"charges": "0/−1", "eV": {"HSE06": 1.44, "HISS": 1.63, "TASK": 1.3, "r²SCAN": 1.13}, "against Si": {"over the conduction edge": ["HSE06", "HISS", "TASK", "r²SCAN"]}, "in_HSE06": {"both_charges_can_be_the_lowest": true, "mass_weighted_distortion_angstrom_root_u": 2.7, "from the edges of Si, eV": {"over_valence": 1.44, "under_conduction": -0.31}, "from the edges of amorphous Si₄O₅N₂, eV": {"over_valence": 3.94, "under_conduction": 2.06}, "at the fixed atoms of charge −1": {"vertical_level_eV": 1.27, "relaxation_energy_eV": 0.17}, "eV in a cell of twice the area": 1.41}}], "U = E(q+1) + E(q−1) − 2E(q), in eV, by q": {"+1": {"HSE06": 0.3, "HISS": 0.43, "TASK": 0.24, "r²SCAN": 0.31}, "0": {"HSE06": 1.09, "HISS": 1.11, "TASK": 1.26, "r²SCAN": 1.01}, "−1": {"r²SCAN": 0.34}}, "charge_states": [{"charge": "+2", "formation_energy_eV": {"HSE06": 2.83, "HISS": 2.92, "r²SCAN": 3.2}, "in_HSE06": {"net_spin_moment_mu_B": 0, "atoms": [{"atom": "Si237", "bonds_angstrom": {"Si84": 2.38, "Si104": 2.415, "Si102": 2.465, "Si94": 2.473, "Si82": 2.487}, "iao_charge": 0.01}, {"atom": "Si82", "bonds_angstrom": {"Si76": 2.387, "Si74": 2.392, "Si91": 2.429, "Si237": 2.487}, "bond_angles_degrees": [106.8, 107.6, 108.3, 110.1, 110.9, 113.0], "iao_charge": 0.04, "iao_charge_in_the_clean_stack": 0.01}, {"atom": "Si94", "bonds_angstrom": {"Si237": 2.473, "Si91": 2.508}, "bond_angles_degrees": [110.7], "iao_charge": 0.32, "iao_charge_in_the_clean_stack": 0.01}, {"atom": "Si84", "bonds_angstrom": {"Si77": 2.353, "Si237": 2.38, "Si75": 2.382, "Si96": 2.4}, "bond_angles_degrees": [102.3, 106.0, 108.5, 110.3, 112.3, 117.2], "iao_charge": 0.03, "iao_charge_in_the_clean_stack": 0.01}, {"atom": "Si102", "bonds_angstrom": {"Si95": 2.379, "Si111": 2.414, "Si110": 2.434, "Si237": 2.465}, "bond_angles_degrees": [94.6, 98.0, 104.2, 117.3, 117.3, 118.3], "iao_charge": -0.07, "iao_charge_in_the_clean_stack": -0.08}, {"atom": "Si104", "bonds_angstrom": {"Si97": 2.358, "Si112": 2.383, "Si113": 2.385, "Si237": 2.415}, "bond_angles_degrees": [100.8, 108.7, 109.4, 110.5, 113.6, 113.7], "iao_charge": -0.06, "iao_charge_in_the_clean_stack": -0.08}], "new_bonds_angstrom": {"Si82–Si237": 2.49, "Si84–Si237": 2.38, "Si91–Si94": 2.51, "Si94–Si237": 2.47, "Si102–Si237": 2.46, "Si104–Si237": 2.41}, "broken_bonds_angstrom": {"Si82–Si94": 2.77, "Si84–Si94": 4.85, "Si94–Si102": 2.77, "Si94–Si104": 2.95}, "largest_move_of_a_host_atom_angstrom": {"within 5 Å": 2.36, "beyond": 0.13}, "localised_orbitals": [{"eV": 0.44, "spin": "both", "filling": 0.0, "share_on_the_near_atoms": 0.65, "largest_shares": {"Si94": 0.26, "Si82": 0.08, "Si91": 0.06, "Si237": 0.05}}], "included_correction_for_periodic_images_eV": 0.24, "near_atoms_angstrom": {"Si237": [0.32, -0.06, 0.18], "Si82": [-1.72, -0.06, -1.24], "Si94": [-1.75, -0.21, 1.52], "Si104": [0.25, 1.97, 1.49], "Si84": [2.19, 0.01, -1.29], "Si102": [0.27, -2.1, 1.56], "Si76": [-1.75, 1.89, -2.63], "Si74": [-1.77, -1.98, -2.66], "Si91": [-3.77, -0.07, 0.04], "Si97": [0.17, 3.86, 0.09], "Si95": [0.19, -3.87, -0.03], "Si77": [2.06, 1.9, -2.69], "Si75": [2.07, -1.88, -2.74], "Si112": [-1.78, 2.24, 2.72], "Si96": [4.04, 0.11, 0.23], "Si113": [2.07, 1.99, 3.03], "Si110": [-1.82, -2.72, 2.64], "Si111": [2.32, -2.74, 2.67]}}, "change of HSE06's formation energy in a cell of twice the area, eV": 0.02, "higher_forms_without_the_electronic_search": {"r²SCAN": [{"eV_higher": 0.04, "net_spin_moment_mu_B": 0, "new_bonds_angstrom": {"Si64–Si76": 2.45, "Si67–Si237": 2.44, "Si68–Si237": 2.36, "Si76–Si90": 2.47, "Si82–Si237": 2.37, "Si85–Si237": 2.42}, "broken_bonds_angstrom": {"Si68–Si76": 4.55, "Si76–Si82": 4.6}}, {"eV_higher": 0.08, "net_spin_moment_mu_B": 0, "new_bonds_angstrom": {"Si58–Si237": 2.35, "Si59–Si237": 2.38, "Si66–Si94": 2.49, "Si66–Si95": 2.45, "Si74–Si237": 2.44, "Si75–Si237": 2.42}, "broken_bonds_angstrom": {"Si58–Si66": 4.56, "Si59–Si66": 4.57}}]}}, {"charge": "+1", "formation_energy_eV": {"HSE06": 2.88, "HISS": 3.02, "r²SCAN": 3.01}, "in_HSE06": {"net_spin_moment_mu_B": 1, "atoms": [{"atom": "Si237", "bonds_angstrom": {"Si84": 2.382, "Si82": 2.385, "Si94": 2.402, "Si104": 2.494, "Si102": 2.579}, "iao_charge": 0.05}, {"atom": "Si94", "bonds_angstrom": {"Si237": 2.402, "Si102": 2.481, "Si104": 2.604, "Si112": 2.626}, "bond_angles_degrees": [54.4, 59.6, 63.7, 106.8, 108.1, 157.5], "iao_charge": 0.08, "iao_charge_in_the_clean_stack": 0.01}, {"atom": "Si82", "bonds_angstrom": {"Si76": 2.356, "Si91": 2.362, "Si74": 2.366, "Si237": 2.385}, "bond_angles_degrees": [106.9, 109.2, 109.6, 109.7, 110.4, 111.0], "iao_charge": 0.01, "iao_charge_in_the_clean_stack": 0.01}, {"atom": "Si84", "bonds_angstrom": {"Si77": 2.365, "Si237": 2.382, "Si96": 2.391, "Si75": 2.397}, "bond_angles_degrees": [103.7, 106.2, 107.7, 109.9, 112.3, 116.4], "iao_charge": 0.02, "iao_charge_in_the_clean_stack": 0.01}], "new_bonds_angstrom": {"Si82–Si237": 2.38, "Si84–Si237": 2.38, "Si94–Si112": 2.63, "Si94–Si237": 2.4, "Si102–Si237": 2.58, "Si104–Si237": 2.49}, "broken_bonds_angstrom": {"Si82–Si94": 3.44, "Si84–Si94": 4.69}, "largest_move_of_a_host_atom_angstrom": {"within 5 Å": 2.3, "beyond": 0.12}, "hirshfeld_spins": {"Si94": 0.38, "Si82": 0.06, "Si237": 0.06}, "hyperfine_couplings_MHz": [{"atom": "Si94", "isotope": "Si-29", "isotropic": -18.4, "principal_values": [-141.6, 41.6, 44.8]}, {"atom": "Si82", "isotope": "Si-29", "isotropic": -66.6, "principal_values": [-80.5, -60.4, -58.8]}, {"atom": "Si91", "isotope": "Si-29", "isotropic": -54.6, "principal_values": [-55.3, -54.8, -53.6]}, {"atom": "Si237", "isotope": "Si-29", "isotropic": 11.4, "principal_values": [3.6, 14.7, 15.8]}], "localised_orbitals": [{"eV": 0.57, "spin": "down", "filling": 0.0, "share_on_the_near_atoms": 0.66, "largest_shares": {"Si94": 0.29, "Si237": 0.06, "Si82": 0.06, "Si102": 0.05}}], "included_correction_for_periodic_images_eV": 0.06, "near_atoms_angstrom": {"Si237": [0.17, -0.05, 0.06], "Si82": [-1.77, -0.05, -1.34], "Si94": [-1.18, -0.13, 2.04], "Si84": [2.17, 0.01, -1.23], "Si104": [0.24, 1.98, 1.51], "Si102": [0.27, -2.1, 1.61], "Si91": [-3.65, -0.09, 0.09], "Si76": [-1.77, 1.89, -2.69], "Si74": [-1.79, -1.97, -2.71], "Si95": [0.16, -3.85, -0.04], "Si77": [2.05, 1.88, -2.67], "Si97": [0.15, 3.86, 0.07], "Si75": [2.06, -1.86, -2.72], "Si112": [-1.79, 2.33, 2.73], "Si96": [4.07, 0.11, 0.22], "Si113": [2.09, 1.97, 3.02], "Si110": [-1.85, -2.76, 2.65]}}, "change of HSE06's formation energy in a cell of twice the area, eV": 0.0, "higher_forms_without_the_electronic_search": {"r²SCAN": [{"eV_higher": 0.57, "net_spin_moment_mu_B": 1, "new_bonds_angstrom": {"Si58–Si237": 2.56, "Si66–Si237": 2.43, "Si68–Si237": 2.41, "Si75–Si237": 2.43, "Si77–Si237": 2.49, "Si84–Si237": 2.46}}, {"eV_higher": 0.62, "net_spin_moment_mu_B": 1, "new_bonds_angstrom": {"Si68–Si237": 2.56, "Si76–Si237": 2.42, "Si77–Si237": 2.42, "Si82–Si237": 2.49, "Si84–Si237": 2.5, "Si94–Si237": 2.47}}, {"eV_higher": 0.67, "net_spin_moment_mu_B": 1, "new_bonds_angstrom": {"Si58–Si237": 2.43, "Si66–Si237": 2.51, "Si68–Si237": 2.5, "Si74–Si237": 2.42, "Si76–Si237": 2.4, "Si82–Si237": 2.59}}, {"eV_higher": 0.7, "net_spin_moment_mu_B": 1, "new_bonds_angstrom": {"Si75–Si237": 2.34, "Si77–Si237": 2.59, "Si84–Si237": 2.32}, "broken_bonds_angstrom": {"Si75–Si84": 3.41}}, {"eV_higher": 0.75, "net_spin_moment_mu_B": 1, "new_bonds_angstrom": {"Si58–Si237": 2.37, "Si66–Si237": 2.52, "Si68–Si237": 2.47, "Si75–Si237": 2.36, "Si77–Si237": 2.39}}, {"eV_higher": 1.04, "net_spin_moment_mu_B": 1, "new_bonds_angstrom": {"Si58–Si237": 2.34, "Si59–Si237": 2.35, "Si66–Si84": 2.63, "Si66–Si86": 2.47, "Si66–Si237": 2.3, "Si74–Si237": 2.4, "Si75–Si98": 2.57}, "broken_bonds_angstrom": {"Si58–Si66": 4.01, "Si59–Si66": 4.05}}]}}, {"charge": "0", "formation_energy_eV": {"HSE06": 3.23, "HISS": 3.54, "r²SCAN": 3.13}, "in_HSE06": {"net_spin_moment_mu_B": 0, "atoms": [{"atom": "Si237", "bonds_angstrom": {"Si94": 2.303, "Si82": 2.34, "Si84": 2.388, "Si104": 2.532}, "bond_angles_degrees": [63.1, 102.5, 102.6, 112.2, 117.1, 145.1], "iao_charge": 0.09}, {"atom": "Si82", "bonds_angstrom": {"Si76": 2.33, "Si237": 2.34, "Si74": 2.353, "Si91": 2.361}, "bond_angles_degrees": [102.1, 109.2, 109.5, 109.6, 112.6, 113.2], "iao_charge": -0.02, "iao_charge_in_the_clean_stack": 0.01}, {"atom": "Si94", "bonds_angstrom": {"Si237": 2.303, "Si102": 2.344, "Si104": 2.538}, "bond_angles_degrees": [62.9, 71.9, 113.2], "iao_charge": -0.18, "iao_charge_in_the_clean_stack": 0.01}, {"atom": "Si84", "bonds_angstrom": {"Si77": 2.373, "Si237": 2.388, "Si75": 2.4, "Si96": 2.405}, "bond_angles_degrees": [102.5, 106.7, 107.5, 110.6, 114.3, 114.4], "iao_charge": -0.01, "iao_charge_in_the_clean_stack": 0.01}], "new_bonds_angstrom": {"Si82–Si237": 2.34, "Si84–Si237": 2.39, "Si94–Si237": 2.3, "Si104–Si237": 2.53}, "broken_bonds_angstrom": {"Si82–Si94": 3.62, "Si84–Si94": 4.48}, "largest_move_of_a_host_atom_angstrom": {"within 5 Å": 2.21, "beyond": 0.16}, "localised_orbitals": [{"eV": 0.14, "spin": "both", "filling": 1.0, "share_on_the_near_atoms": 0.68, "largest_shares": {"Si94": 0.28, "Si102": 0.07, "Si237": 0.07, "Si82": 0.06}}], "included_correction_for_periodic_images_eV": 0.0, "near_atoms_angstrom": {"Si237": [0.0, 0.0, 0.0], "Si94": [-0.99, -0.16, 2.07], "Si82": [-1.85, -0.01, -1.44], "Si84": [2.07, 0.0, -1.19], "Si104": [0.25, 1.99, 1.55], "Si102": [0.31, -2.08, 1.73], "Si91": [-3.66, -0.09, 0.07], "Si95": [0.17, -3.79, 0.01], "Si76": [-1.83, 1.93, -2.74], "Si77": [2.02, 1.86, -2.66], "Si74": [-1.82, -1.97, -2.74], "Si97": [0.15, 3.85, 0.08], "Si75": [2.03, -1.86, -2.71], "Si112": [-1.78, 2.33, 2.71], "Si96": [4.02, 0.09, 0.22], "Si113": [2.1, 1.98, 3.03], "Si110": [-1.83, -2.76, 2.66]}}, "change of HSE06's formation energy in a cell of twice the area, eV": 0.0, "higher_forms_without_the_electronic_search": {"r²SCAN": [{"eV_higher": 0.59, "net_spin_moment_mu_B": 0, "new_bonds_angstrom": {"Si75–Si237": 2.3, "Si77–Si237": 2.33, "Si84–Si237": 2.25, "Si94–Si237": 2.42}, "broken_bonds_angstrom": {"Si75–Si84": 4.31, "Si77–Si84": 2.91, "Si84–Si94": 2.7}}, {"eV_higher": 0.72, "net_spin_moment_mu_B": 0, "new_bonds_angstrom": {"Si82–Si237": 2.29, "Si84–Si237": 2.6, "Si94–Si237": 2.25}, "broken_bonds_angstrom": {"Si82–Si94": 3.63}}, {"eV_higher": 0.77, "net_spin_moment_mu_B": 2, "new_bonds_angstrom": {"Si82–Si237": 2.29, "Si84–Si237": 2.3, "Si94–Si237": 2.25}, "broken_bonds_angstrom": {"Si82–Si94": 3.52, "Si84–Si94": 3.9}}, {"eV_higher": 0.89, "net_spin_moment_mu_B": 0, "new_bonds_angstrom": {"Si74–Si237": 2.3, "Si76–Si237": 2.59, "Si82–Si237": 2.24}, "broken_bonds_angstrom": {"Si74–Si82": 3.53}}, {"eV_higher": 0.94, "net_spin_moment_mu_B": 0, "new_bonds_angstrom": {"Si58–Si237": 2.33, "Si59–Si237": 2.33, "Si66–Si84": 2.55, "Si66–Si86": 2.35, "Si66–Si237": 2.26, "Si74–Si237": 2.4, "Si75–Si98": 2.43}, "broken_bonds_angstrom": {"Si58–Si66": 3.89, "Si59–Si66": 4.0}}, {"eV_higher": 0.98, "net_spin_moment_mu_B": 0, "new_bonds_angstrom": {"Si58–Si237": 2.41, "Si66–Si237": 2.42, "Si68–Si237": 2.39, "Si75–Si237": 2.32, "Si77–Si237": 2.37, "Si84–Si237": 2.46}}, {"eV_higher": 1.01, "net_spin_moment_mu_B": 0, "new_bonds_angstrom": {"Si68–Si237": 2.42, "Si76–Si237": 2.39, "Si77–Si237": 2.4, "Si82–Si237": 2.34, "Si84–Si237": 2.37, "Si94–Si237": 2.43}}]}}, {"charge": "−1", "formation_energy_eV": {"HSE06": 4.66, "HISS": 5.17, "r²SCAN": 4.27}, "in_HSE06": {"net_spin_moment_mu_B": 1, "atoms": [{"atom": "Si237", "bonds_angstrom": {"Si94": 2.298, "Si82": 2.316, "Si84": 2.351, "Si104": 2.413}, "bond_angles_degrees": [67.0, 101.2, 108.5, 114.3, 121.0, 138.4], "iao_charge": -0.04}, {"atom": "Si82", "bonds_angstrom": {"Si237": 2.316, "Si76": 2.317, "Si91": 2.361, "Si74": 2.364}, "bond_angles_degrees": [104.1, 105.0, 107.3, 112.4, 112.7, 115.1], "iao_charge": 0.0, "iao_charge_in_the_clean_stack": 0.01}, {"atom": "Si94", "bonds_angstrom": {"Si102": 2.283, "Si237": 2.298, "Si104": 2.6}, "bond_angles_degrees": [58.6, 86.9, 123.4], "iao_charge": -0.29, "iao_charge_in_the_clean_stack": 0.01}, {"atom": "Si84", "bonds_angstrom": {"Si237": 2.351, "Si77": 2.362, "Si75": 2.393, "Si96": 2.406}, "bond_angles_degrees": [101.9, 103.1, 111.1, 111.5, 113.2, 114.8], "iao_charge": 0.0, "iao_charge_in_the_clean_stack": 0.01}], "new_bonds_angstrom": {"Si82–Si237": 2.32, "Si84–Si237": 2.35, "Si94–Si237": 2.3, "Si104–Si237": 2.41}, "broken_bonds_angstrom": {"Si82–Si94": 3.56, "Si84–Si94": 4.34}, "largest_move_of_a_host_atom_angstrom": {"within 5 Å": 2.07, "beyond": 0.28}, "hirshfeld_spins": {"Si94": 0.2, "Si237": 0.12, "Si102": 0.06, "Si97": 0.06}, "hyperfine_couplings_MHz": [{"atom": "Si97", "isotope": "Si-29", "isotropic": -146.6, "principal_values": [-159.8, -140.8, -139.1]}, {"atom": "Si94", "isotope": "Si-29", "isotropic": -12.2, "principal_values": [-78.1, 18.6, 22.9]}, {"atom": "Si237", "isotope": "Si-29", "isotropic": -17.9, "principal_values": [-50.8, -1.9, -1.1]}, {"atom": "Si104", "isotope": "Si-29", "isotropic": 36.2, "principal_values": [33.1, 36.0, 39.6]}], "localised_orbitals": [{"eV": 0.45, "spin": "up", "filling": 1.0, "share_on_the_near_atoms": 0.67, "largest_shares": {"Si94": 0.25, "Si102": 0.11, "Si237": 0.1, "Si82": 0.05}}, {"eV": 0.59, "spin": "down", "filling": 1.0, "share_on_the_near_atoms": 0.67, "largest_shares": {"Si94": 0.23, "Si237": 0.11, "Si102": 0.11, "Si82": 0.05}}, {"eV": 1.34, "spin": "up", "filling": 1.0, "share_on_the_near_atoms": 0.61, "largest_shares": {"Si94": 0.17, "Si237": 0.11, "Si102": 0.06, "Si97": 0.06}}], "included_correction_for_periodic_images_eV": 0.06, "near_atoms_angstrom": {"Si237": [0.02, 0.26, -0.08], "Si94": [-0.87, -0.23, 1.98], "Si82": [-1.84, 0.06, -1.44], "Si84": [2.07, 0.03, -1.21], "Si104": [0.21, 2.08, 1.5], "Si102": [0.27, -2.2, 1.87], "Si91": [-3.65, -0.11, 0.08], "Si95": [0.17, -3.74, 0.04], "Si74": [-1.81, -1.93, -2.71], "Si77": [2.03, 1.89, -2.67], "Si76": [-1.84, 1.96, -2.75], "Si75": [2.04, -1.84, -2.7], "Si97": [0.16, 3.95, 0.08], "Si112": [-1.78, 2.32, 2.69], "Si96": [4.01, 0.08, 0.21], "Si113": [2.06, 1.97, 2.99], "Si110": [-1.84, -2.84, 2.72]}}, "change of HSE06's formation energy in a cell of twice the area, eV": -0.03, "higher_forms_without_the_electronic_search": {"r²SCAN": [{"eV_higher": 0.43, "net_spin_moment_mu_B": 1, "new_bonds_angstrom": {"Si82–Si237": 2.31, "Si84–Si237": 2.32, "Si94–Si237": 2.26}, "broken_bonds_angstrom": {"Si82–Si94": 3.33, "Si84–Si94": 3.63}}, {"eV_higher": 0.47, "net_spin_moment_mu_B": 1, "new_bonds_angstrom": {"Si75–Si237": 2.29, "Si77–Si237": 2.36, "Si84–Si237": 2.33}, "broken_bonds_angstrom": {"Si75–Si84": 4.05, "Si77–Si84": 2.71}}, {"eV_higher": 0.67, "net_spin_moment_mu_B": 1, "new_bonds_angstrom": {"Si66–Si237": 2.35, "Si68–Si75": 2.42, "Si71–Si237": 2.37, "Si72–Si75": 2.28, "Si75–Si77": 2.38, "Si84–Si237": 2.41, "Si86–Si237": 2.39}, "broken_bonds_angstrom": {"Si66–Si75": 3.57, "Si71–Si75": 3.36, "Si72–Si77": 3.95, "Si75–Si86": 5.03}}, {"eV_higher": 0.78, "net_spin_moment_mu_B": 1, "new_bonds_angstrom": {"Si74–Si237": 2.45, "Si76–Si237": 2.27, "Si82–Si237": 2.26}, "broken_bonds_angstrom": {"Si76–Si82": 3.6}}]}}], "HSE06's levels beyond that range, without the electronic search, eV": {"−1/−2": 1.76}, "charges_tried_and_not_held": {"r²SCAN": {"+4": "a hole lay in the stack's own filled states, wholly or in part", "+3": "a hole lay in the stack's own filled states, wholly or in part"}}, "agreement_of_the_functionals": {"formation_energies_of_one_sign": "4 of 4"}, "run_times": ["r²SCAN relaxation in our DFT code, 46 runs (236 to 237 atoms): 60 to 745 s each on 16 vCPUs (AMD EPYC, AMD EPYC 9755, Intel Xeon, Intel Xeon 6975P-C).", "search of the defect's forms with the learned potential PET-MAD, 2 runs (237 atoms): 386 to 397 s each on 16 vCPUs (Intel Xeon).", "r²SCAN single point with a search for lower states in our DFT code (236 atoms): 93 s on 16 vCPUs (AMD EPYC).", "r²SCAN rough single points on the proposed forms in our DFT code, 6 runs (237 atoms): 69 to 172 s each on 16 vCPUs (AMD EPYC, AMD EPYC 9755, Intel Xeon).", "relaxations with a learned potential, and not DFT, 10 runs (237 atoms): 6 to 12 s each on one shared H100.", "r²SCAN relaxation in our DFT code, 17 runs (236 to 237 atoms): 10 to 21 s each on one H100.", "r²SCAN single point with a search for lower states in our DFT code, 5 runs (237 atoms): 10 to 19 s each on one H100.", "HSE06 relaxation in our DFT code (236 atoms): 245 s on 16 vCPUs (AMD EPYC).", "HSE06 single point with a search for lower states in our DFT code (236 atoms): 29 s on one H200.", "HSE06 relaxation in our DFT code, 10 runs (237 to 473 atoms): 14 to 69 s each on one H100.", "HSE06 single point with a search for lower states in our DFT code, 8 runs (237 atoms): 30 to 35 s each on one H100.", "HISS single point with a search for lower states in our DFT code, 4 runs (237 atoms): 45 to 50 s each on one H100.", "HISS single point with a search for lower states in our DFT code (236 atoms): 48 s on one H200.", "TASK single point with a search for lower states in our DFT code, 4 runs (237 atoms): 13 to 14 s each on one H100.", "TASK single point with a search for lower states in our DFT code (236 atoms): 90 s on 16 vCPUs (AMD EPYC).", "HSE06 relaxation in our DFT code (472 atoms): 36 s on one H200."]}